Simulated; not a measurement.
{"formula": "MoO3", "space_group": "Pnma", "property": "the gap and the moments in HISS, a hybrid with two range separations", "method": {"name": "a middle-range hybrid, starting from the crystal as relaxed in r²SCAN+rVV10", "program": "dft", "run_in": "HISS", "in_general": "HISS has exact exchange only at middle range (Lucero et al., 2012). Spin–orbit coupling and zero-point motion are left out. Allowing for those, in our tests it usually beat HSE06 in main-group semiconductors above 1.5 eV (tetrahedral ones mostly within 0.3), copper and silver halides, and wide-gap ionic crystals, though there it stays too narrow. Narrower gaps were too wide, and transition-metal oxides' by up to 3 eV. The DFT code gives the levels and the moments, and our own scripts find the band edges among them.", "caveats": ["The authors of HISS fitted its three parameters partly to the band gaps of a small set of solids, and this crystal may have been among them."]}, "notes": ["The DFT code calculated the crystal as relaxed in r²SCAN+rVV10, with no atom moved, in HISS, which has exact exchange only at middle range, on PBE: at most 36%, where two electrons are 0.8 Å apart, and none where they meet or are far apart."], "values": {"band_gap_by_HISS_in_eV": 3.9, "excess_of_the_least_direct_gap_over_the_band_gap_by_HISS_in_eV": 1.03}, "structure": {"cell": {"a": 13.766, "b": 3.677, "c": 3.907}, "sites": [["Mo", "4c", 0.105, 0.25, 0.0779], ["O", "4c", 0.0889, 0.25, 0.5205], ["O", "4c", 0.2256, 0.25, 0.0345], ["O", "4c", 0.4338, 0.25, 0.4999]], "relaxed_in": "r²SCAN+rVV10", "starting_structure": "a measured one from the Crystallography Open Database"}, "notes_on_the_results": {"notes": ["Band gap (HISS): 3.90 eV, indirect, from the zone-boundary point k = (0, 0.5, 0.5) to Γ. The least direct gap is 4.93 eV, at Γ. r²SCAN+rVV10's own gap is 2.32 eV, and its least direct gap is 3.19 eV. Here k is in the reciprocal axes of the conventional cell."]}, "run_times": {"this_calculation": ["HISS single point with band energies (16 atoms, 50 k-points, bands at 5 k-points): 54 s on 16 vCPUs (AMD EPYC)."]}}